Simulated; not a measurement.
{"formula": "GeSe2F5", "space_group": "C2/m", "property": "optical response and colour of a metal", "method": {"name": "r²SCAN+rVV10", "program": "dft", "known_error": "In our tests on 21 metals, its reflectance near 633 nm missed the measured one by 4 percentage points in the median, but by 19 to 28 in copper, TiN and AuAl₂, and in an earlier test by 38 in VN."}, "notes": ["The spectrum is that of independent particles, without local fields or spin–orbit coupling. The free electrons' damping isn't calculated, but taken as 0.1 eV. The transitions between bands are smeared by 0.1 eV, and their lifetimes, which would smooth peaks and dips, are left out.", "A reflectance is a flat surface's at normal incidence, and the colour is that of its mirror reflection in daylight. They and ε are means over polarisations. The film is free-standing and has that mean ε, and the sunlight is AM1.5G. The sphere is far smaller than the wavelength, and a value for a range is a mean over photon energy.", "The lowest plasmon is taken as the first energy at which ε₁ rises through zero with an ε₂ under 2, or under 5 if that zero is sharp. The strongest peak of energy loss can lie far higher."], "caution": "Some of these results are doubtful; see the notes after them.", "values": {"unscreened_plasma_energy_of_free_electrons_eV": 1.71, "least_unscreened_plasma_energy_over_polarisations_eV": 0.08, "polarisation_of_plasmon_and_onset": "in the direction in which the crystal conducts best", "lowest_plasmon_eV": 1.28, "interband_onset_eV": 3.53, "width_of_clear_window_above_plasmon_eV": 2.24, "reflectance_percent": {"450 nm": 13, "550 nm": 12, "633 nm": 11, "650 nm": 11}, "permittivity_at_633_nm": {"ε1": 4.1, "ε2": 0.52}, "interband_ε2": {"0.5 eV": 0.0, "0.75 eV": 0.0, "1 eV": 0.0, "1.25 eV": 0.0, "1.5 eV": 0.0, "2 eV": 0.54, "3 eV": 1.2, "5 eV": 3.8}, "colour_CIELAB": {"L*": 41, "a*": 0, "b*": -4, "C*": 4}, "sunlight_absorbed_by_an_opaque_piece_percent": 83, "daylight_through_a_10_nm_film_percent": 90, "width_of_hyperbolic_range_eV": 0.93, "absorption_of_a_small_sphere_in_water_um2_per_um3": {"400 to 700 nm": 2.8, "700 to 1350 nm": 6.2}, "mean_interband_ε2_from_800_to_2500_nm": 0.0}, "structure": {"cell": {"a": 11.262, "b": 3.668, "c": 6.197, "beta": 94.84}, "sites": [["Ge", "2a", 0, 0, 0], ["Se", "4i", 0.2857, 0, 0.6095], ["F", "2b", 0, 0.5, 0], ["F", "4i", 0.021, 0, 0.7233], ["F", "4i", 0.1575, 0, 0.0686]], "relaxed_in": "r²SCAN+rVV10", "starting_structure": "a calculated one from the Alexandria database"}, "ground_state": {"method": "r²SCAN+rVV10", "program": "dft", "energy_above_hull_meV_per_atom": 32, "magnetic_order": "none"}, "notes_on_the_results": {"notes": ["The free electrons' plasma energy is 1.71 eV (2.9 along b, 0.2 at 18° from a and 0.1 at 23° from c). The plasmon is given for light polarised in the direction in which the crystal conducts best. With the transitions between bands, the lowest plasmon lies at 1.28 eV, where that polarisation's ε₁ rises through zero and ε₂, with the free electrons' part, is 0.41.", "Up to 8 eV, the mean ε₂ of the transitions between bands has local peaks of 7.7 at 4.6 eV and 3.9 at 6.3 eV. For light polarised in the direction in which the crystal conducts best, the ε₂ of the transitions between bands first reaches 1 at 3.53 eV. It stays under 1 from the plasmon up to 3.53 eV, which is a clear window of 2.24 eV.", "At 633 nm, by axis, ε is 2.7 + 0.01i at 25° from a, 3.4 + 0.12i along b and 6.2 + 1.4i at 29° from c. Depending on the polarisation, the reflectance runs from 6 to 19%, a contrast of 13 points.", "Between 0.5 and 5 eV, a small sphere of it in water absorbs with its most prominent peak at 1.00 eV, where its cross-section for each volume is 41 μm² per μm³ and ε is −3.5 + 0.86i for the polarisation that absorbs most. The sphere's plasmon needs ε₁ near −3.5 and a small ε₂.", "From 0.3 eV, the lowest energy that is looked at, to 1.23 eV the crystal is hyperbolic: ε₁ is negative for one polarisation and positive for another, and in both larger in size than ε₂. The loss matters least at 0.75 eV, where ε is −10 + 2.0i along b and 4.6 + 0.00i at 30° from c. Its upper end is set by the negative ε₁, and just beyond it ε is −0.40 + 0.45i along b.", "Local fields would change ε most for light polarised perpendicular to its chains. Its free electrons move almost only along one direction. Such a metal often opens a gap by a Peierls distortion, which needs a larger cell or less symmetry than the relaxation allows.", "The remaining notes are on the crystal's structure and ground state.", "The crystal's relaxation began in space group P-1 with 8 atoms in the primitive cell, and ended within 0.03 Å of the higher symmetry of space group C2/m.", "In our runs, under 1% of the halogen-rich crystals that began from a measured structure were metals without moments. So the real crystal may distort, split its valences or take moments, and have a gap, though HSE06 seldom opened one in such a metal's own structure."]}, "run_times": {"this_property": ["r²SCAN+rVV10 single point with independent-particle optics (8 atoms, 504 k-points, 39 empty bands): 8.3 min on 16 vCPUs (AMD EPYC)."]}}